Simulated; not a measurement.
{"formula": "Ni6Zn2C", "space_group": "P4/mmm", "property": "magnetic ground state among collinear orders", "method": {"name": "r²SCAN", "program": "dft", "known_error": "On metals of V to Ni other than oxides and halides in our tests, it told rightly whether a magnet has a net moment or is an antiferromagnet in 82 of 96, made strong magnets' net moments 14% too large on average, and gave moments to 13 of 22 that have no magnetic order. Its competing phases and elements may have used any of our builds. Put on one zero, their energies agreed within 0.13 meV per atom in nine of ten, but about one magnetic run in fifty ended in another state."}, "notes": ["The moments are spins alone, and a site's is that within a sphere whose radius is about 0.4 of its atom's shortest bond.", "A label such as Ni1 counts that element's sites, in the structure's order.", "Plain r²SCAN's moments in the antiferromagnetic metals that we tested were about right where the measured ones are large, but 1 to 2 μB too high where those are about 2 μB or less. Plain r²SCAN also gives moments, small or large, to many metals that have no magnetic order."], "caution": "Some of these results are doubtful; see the notes after them.", "values": {"magnetic_order": "antiferromagnetic", "kind_of_order_is_decided_in_this_method": false, "net_moment_μB_per_formula_unit": 0.0, "site_moments_μB": {"Ni1": [0.2, -0.2], "Ni3": [0.08, -0.08]}, "list_of_orders": [{"order": "the ground state's order (spins opposed in all of the Ni1–Ni1 pairs at 6.92 Å)", "energy_meV_per_magnetic_atom": -2.9}, {"order": "no moments", "energy_meV_per_magnetic_atom": 0}]}, "structure": {"cell": {"a": 3.709, "c": 6.942}, "sites": [["Ni", "2e", 0, 0.5, 0.5], ["Ni", "2f", 0, 0.5, 0], ["Ni", "2g", 0, 0, 0.2649], ["Zn", "2h", 0.5, 0.5, 0.2621], ["C", "1a", 0, 0, 0]], "relaxed_in": "r²SCAN", "starting_structure": "a calculated one from the Alexandria database"}, "ground_state": {"method": "r²SCAN", "program": "dft", "energy_above_hull_meV_per_atom": 63}, "notes_on_the_results": {"notes": ["By their coarse meshes of k-points, the list's energies can be several meV off.", "The crystal lies 63 meV per atom above another structure of this formula, one built by analogy with a form of Ni₆Zn₂N, in space group Fm-3m.", "The magnetic order is undecided, since the lowest states are too close to rank with confidence. The values are for one of them. Spins are parallel out to 5.86 Å, and opposed in all of the Ni1–Ni1 pairs at 6.94 Å and in 2/3 at 7.42 Å. The spins form alternating (001) layers, 6.9 Å apart. Only some starts reach its moments, and DFT often gives such a metal moments that the real one lacks, so this one's may not be real.", "This is the lowest state found from nine collinear starts. The list's distances and energies, per magnetic atom, are from rougher runs with fewer k-points, on the structure relaxed from parallel spins. With the two compared states relaxed and with the full k-points, this state lies 3.3 meV per magnetic atom below the state without moments. The atoms that count as magnetic here are 1/3 of the Ni."]}}